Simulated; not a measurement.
{"formula": "Ni6PdCu5", "space_group": "Immm", "property": "electric field gradients and quadrupole couplings", "method": {"name": "r²SCAN", "program": "our DFT code", "known_error": "In our tests on 74 crystals, none a known magnet or with a U, 83 quadrupole couplings lay typically 10% from the measured ones, but small ones can be far off, and in four salts with nearly degenerate d orbitals Fe's Mössbauer splittings were mostly 1.6 to 3 times too large."}, "notes": ["The gradients are for atoms at rest. Vzz is the tensor's principal value of largest size. A coupling is the size of eQVzz/h, for the isotope's tabulated quadrupole moment Q (Stone, IAEA, INDC(NDS)-0833, 2021). A site's number counts its element's sites in the structure's order.", "The gradient at Pd is what is left of large parts that cancel. In our repeats of gradients over 0.3 × 10²¹ V/m² that passed our other checks, our DFT code's and VASP's sizes differed by over a quarter at 3 of 36 sites of Pd and 12 of 55 of Pt.", "The gradients are those of the magnetic state, whose order, uneven filling of the orbitals or slight distortion can give a site a gradient or an asymmetry that the structure's symmetry forbids. Where it makes a site's atoms differ, the largest is given. An NQR line leaves out the hyperfine field of that order, which would split it.", "The remaining notes are on the crystal's structure and ground state.", "r²SCAN can give a metal moments that are too large, or that the real one lacks, and can choose the wrong order."], "caution": "Some of these results are doubtful; see the notes after them.", "values": {"sites": {"Ni1": {"Vzz_1e21_V_per_m2": 1.69, "asymmetry": 0.23, "isotope": "61Ni", "quadrupole_coupling_size_MHz": 6.63, "highest_NQR_line_MHz": 3.35}, "Ni2": {"Vzz_1e21_V_per_m2": -1.55, "asymmetry": 0.72, "isotope": "61Ni", "quadrupole_coupling_size_MHz": 6.08, "highest_NQR_line_MHz": 3.29}, "Pd": {"Vzz_1e21_V_per_m2": 0.86, "asymmetry": 0.35, "isotope": "105Pd", "quadrupole_coupling_size_MHz": 13.8, "highest_NQR_line_MHz": 4.04}, "Cu1": {"Vzz_1e21_V_per_m2": -0.66, "asymmetry": 0.59, "Vzz_axis": "along c", "isotope": "63Cu", "quadrupole_coupling_size_MHz": 3.5, "highest_NQR_line_MHz": 1.85}, "Cu2": {"Vzz_1e21_V_per_m2": -0.32, "asymmetry": 0.4, "Vzz_axis": "along a", "isotope": "63Cu", "quadrupole_coupling_size_MHz": 1.69, "highest_NQR_line_MHz": 0.867}, "Cu3": {"Vzz_1e21_V_per_m2": -0.62, "asymmetry": 0.39, "Vzz_axis": "along b", "isotope": "63Cu", "quadrupole_coupling_size_MHz": 3.3, "highest_NQR_line_MHz": 1.69}}}, "structure": {"cell": {"a": 3.528, "b": 7.181, "c": 10.652}, "sites": [["Ni", "4g", 0, 0.2562, 0], ["Ni", "8l", 0, 0.2474, 0.3314], ["Pd", "2b", 0, 0.5, 0.5], ["Cu", "2c", 0.5, 0.5, 0], ["Cu", "4i", 0, 0, 0.1713], ["Cu", "4j", 0.5, 0, 0.3335]], "relaxed_in": "r²SCAN", "starting_structure": "a calculated one from the Alexandria database"}, "ground_state": {"method": "r²SCAN", "program": "our DFT code", "energy_above_hull_meV_per_atom": 104, "magnetic_order": "ferromagnetic"}, "notes_on_the_results": {"notes": ["At Cu2, a coarser mesh of k-points changes the gradient by 6%.", "By Löwdin's projections, Cu1's d orbitals hold 9.75 electrons, and dxy + dx²−y² − (dxz + dyz)/2 − dz² is −0.02, with z along the axis of Vzz; Cu2's d orbitals hold 9.75 electrons, and dxy + dx²−y² − (dxz + dyz)/2 − dz² is −0.01, with z along the axis of Vzz; Cu3's d orbitals hold 9.75 electrons, and dxy + dx²−y² − (dxz + dyz)/2 − dz² is 0.00, with z along the axis of Vzz. These counts move charge from anions to cations, so they compare only between sites with like neighbours, and to about 0.03 electron. A positive imbalance makes Vzz more positive, but uneven p orbitals, which aren't counted, often outweigh it.", "The gradient at Ni1 and Ni2 is less sure than the known error says. In our repeats of gradients over 0.3 × 10²¹ V/m² that passed our other checks, our DFT code's and VASP's sizes differed by over a quarter at 17 of 48 sites of Ni and 12 of 44 of Ir, against 4% of all others.", "At Ni1, Ni2 and Pd, a coarser mesh of k-points may change the gradient by up to a quarter, or by 0.04 × 10²¹ V/m² where it is small."]}, "run_times": {"this_property": ["Our DFT code, r²SCAN single point with electric field gradients, 2 runs (12 atoms, spin-polarised): 64 s (675 k-points) and 2.5 min (1,296 k-points) on 16 vCPUs (Intel Xeon).", "Our DFT code, r²SCAN single point (12 atoms, 768 k-points, spin-polarised): 86 s on 16 vCPUs (Intel Xeon).", "Together these used 81 vCPU-minutes."]}}